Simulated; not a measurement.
{"formula": "Y2Ni4ZnAs3", "space_group": "P-4m2", "property": "optical response and colour of a metal", "method": {"name": "r²SCAN", "program": "dft", "known_error": "In our tests on 21 metals, its reflectance near 633 nm missed the measured one by 4 percentage points in the median, but by 19 to 28 in copper, TiN and AuAl₂, and in an earlier test by 38 in VN."}, "notes": ["The spectrum is that of independent particles, without local fields or spin–orbit coupling. The free electrons' damping isn't calculated, but taken as 0.1 eV. The transitions between bands are smeared by 0.1 eV, and their lifetimes, which would smooth peaks and dips, are left out.", "A reflectance is a flat surface's at normal incidence, and the colour is that of its mirror reflection in daylight. They and ε are means over polarisations. The film is free-standing and has that mean ε, and the sunlight is AM1.5G. The sphere is far smaller than the wavelength, and a value for a range is a mean over photon energy.", "The lowest plasmon is taken as the first energy at which ε₁ rises through zero with an ε₂ under 2, or under 5 if that zero is sharp. The strongest peak of energy loss can lie far higher. Over 8 eV ε₁ often grazes zero, so the plasmon can be many eV wide, and another zero could have counted. Its energy hasn't been tested against measurement."], "structure": {"cell": {"a": 3.996, "c": 9.734}, "sites": [["Y", "2g", 0, 0.5, 0.2466], ["Ni", "1a", 0, 0, 0], ["Ni", "1b", 0.5, 0.5, 0], ["Ni", "2g", 0, 0.5, 0.6315], ["Zn", "1c", 0.5, 0.5, 0.5], ["As", "1d", 0, 0, 0.5], ["As", "2g", 0, 0.5, 0.8667]], "relaxed_in": "r²SCAN", "starting_structure": "a calculated one from the Alexandria database"}, "values": {"unscreened_plasma_energy_of_free_electrons_eV": 4.15, "least_unscreened_plasma_energy_over_polarisations_eV": 3.68, "polarisation_of_plasmon_and_onset": "across c", "lowest_plasmon_eV": 17.18, "interband_onset_eV": null, "reflectance_percent": {"450 nm": 41, "550 nm": 42, "633 nm": 44, "650 nm": 45}, "permittivity_at_633_nm": {"ε1": 1.3, "ε2": 12}, "interband_ε2": {"0.5 eV": 74, "0.75 eV": 28, "1 eV": 22, "1.25 eV": 16, "1.5 eV": 15, "2 eV": 12, "3 eV": 9.7, "5 eV": 9.0}, "colour_CIELAB": {"L*": 72, "a*": -1, "b*": 2, "C*": 2}, "sunlight_absorbed_by_an_opaque_piece_percent": 47, "daylight_through_a_10_nm_film_percent": 34, "width_of_hyperbolic_range_eV": 0.0, "absorption_of_a_small_sphere_in_water_um2_per_um3": {"400 to 700 nm": 19, "700 to 1350 nm": 8.1}, "mean_interband_ε2_from_800_to_2500_nm": 26}, "ground_state": {"method": "r²SCAN", "program": "dft", "energy_above_hull_meV_per_atom": 48, "magnetic_order": "none"}, "notes_on_the_results": {"notes": ["The free electrons' plasma energy is 4.15 eV (4.4 across c and 3.7 along c). The plasmon is given for light polarised across c, where the crystal conducts best. That polarisation's ε₁ first rises through zero at 1.45 eV, but with an ε₂ of 15 that is too damped to count as a plasmon. The lowest zero that is sharp, or has little loss, is the plasmon at 17.18 eV.", "Up to 8 eV, the mean ε₂ of the transitions between bands has local peaks of 11 at 4.6 eV and 9.5 at 6.8 eV. For light polarised across c, the ε₂ of the transitions between bands is already over 1 at 0.3 eV, the lowest energy that is looked at, so no onset is given. A clear window, in which it stays under 1 just above the plasmon, is looked for only where the plasmon lies under 5 eV.", "At 633 nm, by axis, ε is 2.3 + 14i across c and −0.78 + 9.7i along c.", "Between 0.5 and 5 eV, a small sphere of it in water absorbs with its most prominent peak at 3.84 eV, where its cross-section for each volume is 33 μm² per μm³ and ε is 2.0 + 7.7i for the polarisation that absorbs most. By 5 eV that cross-section has risen further, to 47. The sphere's plasmon needs ε₁ near −3.5 and a small ε₂.", "From 1.46 eV to 2.00 eV, ε₁ is negative for one polarisation and positive for another, and that is the widest of several such stretches. But to count as hyperbolic it has to be larger in size than ε₂ in both, and no such range is 0.05 eV wide. Within that stretch it comes nearest at 1.72 eV, where ε is 2.4 + 15i across c and −6.3 + 12i along c."]}, "run_times": {"this_property": ["r²SCAN single point with independent-particle optics (10 atoms, 384 k-points, 192-point k-mesh for the optics, 156 bands, k·p interpolation between the k-points): 95 s on 4 vCPUs (AMD EPYC)."]}}